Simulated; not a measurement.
{"formula": "La2Pt3Sn5", "space_group": "Cmc2_1", "property": "orbital make-up of the electronic states", "method": {"name": "r²SCAN, with Löwdin's projections of the states", "program": "our DFT code", "known_error": "In our tests on 61 crystals, our DFT code and VASP agreed within 0.05 eV on a centre and 1 point on a share nine times in ten, but another choice of orbitals often changes a share by 10 to 60% of itself, and typically moves a centre by 0.1 eV, or by 0.3 for an early metal's d and 0.7 for a metal's p."}, "notes": ["Our DFT code projects the states on free atoms' orbitals, made orthogonal by Löwdin's method, and our own script averages over energy, so counts and shares are approximate.", "A shell's centre is the mean energy of the middle 80% of its filled states, over all its element's atoms, and its marks are the means around their 10% and 90% points. Its count includes its share of the bonds, so a formally empty shell has one too.", "Energies are from the Fermi level, and states are counted down to −12 eV, or −17 for La 5d, Sn 5s and Sn 5p. A shell may have gaps between its marks, so its centre is a mean and needn't be a level. Weight in a distant band can pull a mark far out, and the centre too.", "Densities of states are of both spins, and are converged to about 5%, except beside narrow peaks and in dips. Those at the Fermi level are averaged over about 0.1 eV, so beside a steep edge they take in its tail.", "The rest of the states lies in shells that aren't named, such as most elements' outer s, or in no orbital, as between the atoms. Most metals' empty p shells aren't projected on, so their neighbours' counts and shares take in part of that weight.", "The d shell of La is wide enough to take in part of the neighbours' states, so its weight in the filled states and at the Fermi level can be too high.", "The f shell of La is empty in the free atom, so its count is mixed in from other states, and its weight in the filled states and at the Fermi level depends much on the projection.", "These states are calculated without spin–orbit coupling, which would split Pt 5d and Sn 5p.", "The remaining notes are on the crystal's structure and ground state.", "r²SCAN puts grey tin, the reference for Sn, about 0.1 eV per atom too far below white tin, the metal (against the real difference in Mehl et al., arXiv:2010.07168). So a metal's formation energy can be about 0.1 eV too high for each Sn atom, as our fit to measured intermetallics also finds, with a wide scatter. That changes its energy above the hull only where elemental Sn is a competing phase."], "values": {"filled_shells": {"La 5d": {"electrons_per_atom": 2.3, "centre_eV": -3.23, "lower_mark_eV": -7.9, "upper_mark_eV": -0.8}, "La 4f": {"electrons_per_atom": 0.2, "centre_eV": -2.21, "lower_mark_eV": -5.2, "upper_mark_eV": -0.4}, "Pt 5d": {"electrons_per_atom": 9.0, "centre_eV": -4.03, "lower_mark_eV": -5.5, "upper_mark_eV": -2.5}, "Sn 5s": {"electrons_per_atom": 1.4, "centre_eV": -7.89, "lower_mark_eV": -10.1, "upper_mark_eV": -2.6}, "Sn 5p": {"electrons_per_atom": 2.6, "centre_eV": -3.61, "lower_mark_eV": -7.1, "upper_mark_eV": -1.1}}, "states_at_the_fermi_level_per_eV_per_atom": 0.23, "mean_states_per_eV_per_atom_in_ranges_from_the_fermi_level": {"−1.5 to 0 eV": 0.34, "−0.3 to 0 eV": 0.17, "0 to 0.3 eV": 0.34, "0 to 1.5 eV": 0.69}, "shares_at_the_fermi_level_percent": {"Sn 5p": 34, "La 5d": 23, "Pt 5d": 16, "Sn 5s": 13, "La 4f": 6, "the rest": 7}, "states_at_the_fermi_level_per_eV_per_atom_of_its_element": {"La 5d": 0.27, "La 4f": 0.072, "Pt 5d": 0.12, "Sn 5s": 0.061, "Sn 5p": 0.16}}, "structure": {"cell": {"a": 4.633, "b": 26.778, "c": 7.433}, "sites": [["La", "4a", 0, 0.0238, 0], ["La", "4a", 0, 0.3276, 0.0124], ["Pt", "4a", 0, 0.1059, 0.7407], ["Pt", "4a", 0, 0.2778, 0.5341], ["Pt", "4a", 0, 0.4473, 0.7824], ["Sn", "4a", 0, 0.0971, 0.3692], ["Sn", "4a", 0, 0.2045, 0.8177], ["Sn", "4a", 0, 0.2114, 0.2355], ["Sn", "4a", 0, 0.3793, 0.4917], ["Sn", "4a", 0, 0.4508, 0.1621]], "relaxed_in": "r²SCAN", "starting_structure": "a calculated one from the Alexandria database"}, "ground_state": {"method": "r²SCAN", "program": "our DFT code", "energy_above_hull_meV_per_atom": 30, "magnetic_order": "none"}, "notes_on_the_results": {"notes": ["Within 1.5 eV of the Fermi level the density of states, per eV and atom and averaged over about 0.1 eV, is highest (1.29) at the upper end of that range. Within 1.5 eV of the Fermi level it is lowest (0.16) at −0.15 eV."]}, "run_times": {"this_property": ["Our DFT code, r²SCAN single point with density of states (20 atoms, 320 k-points, 2,025-point k-mesh for the density of states): 8.7 min on 16 vCPUs (AMD EPYC)."]}}